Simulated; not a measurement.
{"series": "On the (10-14) face of a dichloride of the CdCl₂ type, a metal atom takes 2 acac in exchange for the surface's halide", "what_changes": "the compound", "about": "These values are gathered from the members' own records, and the series may have further members that aren't given here. A pair of members is compared in the methods that have both. The methods disagree on it if two put it in opposite orders, each by more than any stated margin, and it's otherwise too close to tell if one is within that margin. Signs are counted likewise. A percentage is null where the mean size is within the margin. Agreement between methods doesn't show that they're right.", "quantities": [{"quantity": "the energy to take up the last ligand from its acid, in eV", "methods_and_checks": ["A model of a step in thermal atomic layer etching. Materials and reagents are varied systematically, so this pair needn't be a known or workable etch. Each value is the energy of its equation's right side less the left, so a large positive one is a very unfavourable step. What isn't in square brackets is a gas. Each gas is the one written molecule, though some would condense or form dimers, as those of Al and Ga do strongly. Plane-wave PAW DFT, with no zero-point terms. Learned potentials proposed the structures, r²SCAN+rVV10 converged them, and any other method is a single point on those. RPBE has no dispersion term, so can put a state that dispersion binds, as it does a large adsorbed molecule, far too high. This sort missed our check against the temperatures at which chlorosilanes and TiCl₄ begin to etch fluoride powders, which tests only an order. Over 17 cases, the energy of an atom's whole removal from one flat face in r²SCAN+rVV10 put 28 of 38 like pairs (74%) in the measured order, where the mark was 75% and chance gives 50%. Those cases rest on seven slabs, and no other ligand or sort of surface was tested. With two or more ligands on the atom, one search alone can miss a far lower form. "], "members": [{"member": "CoCl₂", "note": "[Co with 1 acac] + Hacac → [Co with 2 acac] + HCl. acac is acetylacetonate. HSE06-D3(BJ), RPBE and rev-vdW-DF2 are less sure here.", "r²SCAN+rVV10": 0.17, "HSE06-D3(BJ)": 0.35, "rev-vdW-DF2": 0.2, "RPBE": 1.17}, {"member": "FeCl₂", "note": "[Fe with 1 acac] + Hacac → [Fe with 2 acac] + HCl. acac is acetylacetonate. HSE06-D3(BJ), RPBE and rev-vdW-DF2 are less sure here. Its own record lists a doubt.", "r²SCAN+rVV10": 0.06, "HSE06-D3(BJ)": 0.15, "rev-vdW-DF2": 0.07, "RPBE": 1.06}, {"member": "MgCl₂", "note": "[Mg with 1 acac] + Hacac → [Mg with 2 acac] + HCl. acac is acetylacetonate.", "r²SCAN+rVV10": -0.26, "HSE06-D3(BJ)": -0.18, "rev-vdW-DF2": -0.2, "RPBE": 0.62, "ωB97M-V": -0.35}, {"member": "MnCl₂", "note": "[Mn with 1 acac] + Hacac → [Mn with 2 acac] + HCl. acac is acetylacetonate.", "r²SCAN+rVV10": 0.08, "HSE06-D3(BJ)": 0.19, "rev-vdW-DF2": 0.15, "RPBE": 1.01, "ωB97M-V": 0.0}, {"member": "NiCl₂", "note": "[Ni with 1 acac] + Hacac → [Ni with 2 acac] + HCl. acac is acetylacetonate. HSE06-D3(BJ), RPBE and rev-vdW-DF2 are less sure here.", "r²SCAN+rVV10": 0.19, "HSE06-D3(BJ)": 0.33, "rev-vdW-DF2": 0.41, "RPBE": 1.37}], "agreement": {"margin": 0.03, "all methods but RPBE": {"on_each_member's_sign": {"agree": 4, "disagree": 0, "too_close_to_tell": 1}, "on_each_pair's_order": {"agree": 8, "disagree": 0, "too_close_to_tell": 2}}, "all methods": {"on_each_member's_sign": {"agree": 3, "disagree": 1, "too_close_to_tell": 1}, "on_each_pair's_order": {"agree": 8, "disagree": 1, "too_close_to_tell": 1}}, "HSE06-D3(BJ) against r²SCAN+rVV10": {"on_each_member's_sign": {"agree": 5, "disagree": 0}, "on_each_pair's_order": {"agree": 8, "disagree": 0, "too_close_to_tell": 2}, "mean_difference": 0.12, "mean_absolute_difference_as_percent_of_the_mean_size": 78.9, "mean_absolute_difference_in_changes_between_members_as_percent_of_their_mean_size": 24.8}, "rev-vdW-DF2 against r²SCAN+rVV10": {"on_each_member's_sign": {"agree": 5, "disagree": 0}, "on_each_pair's_order": {"agree": 8, "disagree": 0, "too_close_to_tell": 2}, "mean_difference": 0.078, "mean_absolute_difference_as_percent_of_the_mean_size": 51.3, "mean_absolute_difference_in_changes_between_members_as_percent_of_their_mean_size": 45.5}, "ωB97M-V against r²SCAN+rVV10": {"on_each_member's_sign": {"agree": 1, "disagree": 0, "too_close_to_tell": 1}, "on_each_pair's_order": {"agree": 1, "disagree": 0}, "mean_difference": -0.085, "mean_absolute_difference_as_percent_of_the_mean_size": 50.0, "mean_absolute_difference_in_changes_between_members_as_percent_of_their_mean_size": 2.9}, "RPBE against r²SCAN+rVV10": {"on_each_member's_sign": {"agree": 4, "disagree": 1}, "on_each_pair's_order": {"agree": 8, "disagree": 0, "too_close_to_tell": 2}, "mean_difference": 0.998, "mean_absolute_difference_as_percent_of_the_mean_size": 656.6, "mean_absolute_difference_in_changes_between_members_as_percent_of_their_mean_size": 66.3}}}, {"quantity": "the energy for the atom to leave with its ligands, in eV", "methods_and_checks": ["A model of a step in thermal atomic layer etching. Materials and reagents are varied systematically, so this pair needn't be a known or workable etch. Each value is the energy of its equation's right side less the left, so a large positive one is a very unfavourable step. What isn't in square brackets is a gas. Each gas is the one written molecule, though some would condense or form dimers, as those of Al and Ga do strongly. Plane-wave PAW DFT, with no zero-point terms. Learned potentials proposed the structures, r²SCAN+rVV10 converged them, and any other method is a single point on those. RPBE has no dispersion term, so can put a state that dispersion binds, as it does a large adsorbed molecule, far too high. This sort missed our check against the temperatures at which chlorosilanes and TiCl₄ begin to etch fluoride powders, which tests only an order. Over 17 cases, the energy of an atom's whole removal from one flat face in r²SCAN+rVV10 put 28 of 38 like pairs (74%) in the measured order, where the mark was 75% and chance gives 50%. Those cases rest on seven slabs, and no other ligand or sort of surface was tested. With two or more ligands on the atom, one search alone can miss a far lower form. "], "members": [{"member": "CoCl₂", "note": "[Co with 2 acac] → [vacancy] + Co(acac)₂. In r²SCAN+rVV10 another spin of Co(acac)₂ lies within 0.3 eV, which the other methods didn't calculate and may prefer. HSE06-D3(BJ), RPBE and rev-vdW-DF2 are less sure here.", "r²SCAN+rVV10": 1.9, "HSE06-D3(BJ)": 1.91, "rev-vdW-DF2": 1.3, "RPBE": -1.2}, {"member": "FeCl₂", "note": "[Fe with 2 acac] → [vacancy] + Fe(acac)₂. HSE06-D3(BJ), RPBE and rev-vdW-DF2 are less sure here. Its own record lists a doubt.", "r²SCAN+rVV10": 1.71, "HSE06-D3(BJ)": 2.94, "rev-vdW-DF2": 0.76, "RPBE": -1.7}, {"member": "MgCl₂", "note": "[Mg with 2 acac] → [vacancy] + Mg(acac)₂.", "r²SCAN+rVV10": 2.6, "HSE06-D3(BJ)": 2.63, "rev-vdW-DF2": 2.29, "RPBE": 0.13, "ωB97M-V": 2.76}, {"member": "MnCl₂", "note": "[Mn with 2 acac] → [vacancy] + Mn(acac)₂.", "r²SCAN+rVV10": 2.4, "HSE06-D3(BJ)": 2.48, "rev-vdW-DF2": 1.87, "RPBE": -0.46, "ωB97M-V": 2.7}, {"member": "NiCl₂", "note": "[Ni with 2 acac] → [vacancy] + Ni(acac)₂. In r²SCAN+rVV10 another spin of Ni(acac)₂ lies within 0.3 eV, which the other methods didn't calculate and may prefer. The Ni ion's spin changes, on which methods differ much. HSE06-D3(BJ), RPBE and rev-vdW-DF2 are less sure here.", "r²SCAN+rVV10": 2.35, "HSE06-D3(BJ)": 2.38, "rev-vdW-DF2": 1.15, "RPBE": -1.13}], "agreement": {"margin": 0.03, "all methods but RPBE": {"on_each_member's_sign": {"agree": 5, "disagree": 0}, "on_each_pair's_order": {"agree": 5, "disagree": 5}}, "all methods": {"on_each_member's_sign": {"agree": 1, "disagree": 4}, "on_each_pair's_order": {"agree": 5, "disagree": 5}}, "HSE06-D3(BJ) against r²SCAN+rVV10": {"on_each_member's_sign": {"agree": 5, "disagree": 0}, "on_each_pair's_order": {"agree": 6, "disagree": 4}, "mean_difference": 0.276, "mean_absolute_difference_as_percent_of_the_mean_size": 12.6, "mean_absolute_difference_in_changes_between_members_as_percent_of_their_mean_size": 109.2}, "rev-vdW-DF2 against r²SCAN+rVV10": {"on_each_member's_sign": {"agree": 5, "disagree": 0}, "on_each_pair's_order": {"agree": 9, "disagree": 1}, "mean_difference": -0.718, "mean_absolute_difference_as_percent_of_the_mean_size": 32.8, "mean_absolute_difference_in_changes_between_members_as_percent_of_their_mean_size": 96.5}, "ωB97M-V against r²SCAN+rVV10": {"on_each_member's_sign": {"agree": 2, "disagree": 0}, "on_each_pair's_order": {"agree": 1, "disagree": 0}, "mean_difference": 0.23, "mean_absolute_difference_as_percent_of_the_mean_size": 9.2, "mean_absolute_difference_in_changes_between_members_as_percent_of_their_mean_size": 70.0}, "RPBE against r²SCAN+rVV10": {"on_each_member's_sign": {"agree": 1, "disagree": 4}, "on_each_pair's_order": {"agree": 10, "disagree": 0}, "mean_difference": -3.06, "mean_absolute_difference_as_percent_of_the_mean_size": 139.8, "mean_absolute_difference_in_changes_between_members_as_percent_of_their_mean_size": 112.7}}}, {"quantity": "the energy of the whole removal from this site, in eV", "methods_and_checks": ["A model of a step in thermal atomic layer etching. Materials and reagents are varied systematically, so this pair needn't be a known or workable etch. Each value is the energy of its equation's right side less the left, so a large positive one is a very unfavourable step. What isn't in square brackets is a gas. Each gas is the one written molecule, though some would condense or form dimers, as those of Al and Ga do strongly. Plane-wave PAW DFT, with no zero-point terms. Learned potentials proposed the structures, r²SCAN+rVV10 converged them, and any other method is a single point on those. RPBE has no dispersion term, so can put a state that dispersion binds, as it does a large adsorbed molecule, far too high. This sort missed our check against the temperatures at which chlorosilanes and TiCl₄ begin to etch fluoride powders, which tests only an order. Over 17 cases, the energy of an atom's whole removal from one flat face in r²SCAN+rVV10 put 28 of 38 like pairs (74%) in the measured order, where the mark was 75% and chance gives 50%. Those cases rest on seven slabs, and no other ligand or sort of surface was tested. With two or more ligands on the atom, one search alone can miss a far lower form. "], "members": [{"member": "CoCl₂", "note": "[surface] + 2 Hacac → [vacancy] + Co(acac)₂ + 2 HCl. In r²SCAN+rVV10 another spin of Co(acac)₂ lies within 0.3 eV, which the other methods didn't calculate and may prefer. HSE06-D3(BJ), RPBE and rev-vdW-DF2 are less sure here.", "r²SCAN+rVV10": 2.27, "HSE06-D3(BJ)": 2.57, "rev-vdW-DF2": 1.77, "RPBE": 0.81, "ωB97M-V": 2.56}, {"member": "FeCl₂", "note": "[surface] + 2 Hacac → [vacancy] + Fe(acac)₂ + 2 HCl. HSE06-D3(BJ), RPBE and rev-vdW-DF2 are less sure here. Its own record lists a doubt.", "r²SCAN+rVV10": 1.83, "HSE06-D3(BJ)": 3.24, "rev-vdW-DF2": 1.06, "RPBE": 0.09}, {"member": "MgCl₂", "note": "[surface] + 2 Hacac → [vacancy] + Mg(acac)₂ + 2 HCl.", "r²SCAN+rVV10": 2.21, "HSE06-D3(BJ)": 2.37, "rev-vdW-DF2": 2.0, "RPBE": 1.12, "ωB97M-V": 2.18}, {"member": "MnCl₂", "note": "[surface] + 2 Hacac → [vacancy] + Mn(acac)₂ + 2 HCl.", "r²SCAN+rVV10": 2.65, "HSE06-D3(BJ)": 2.92, "rev-vdW-DF2": 2.26, "RPBE": 1.29, "ωB97M-V": 2.79}, {"member": "NiCl₂", "note": "[surface] + 2 Hacac → [vacancy] + Ni(acac)₂ + 2 HCl. In r²SCAN+rVV10 another spin of Ni(acac)₂ lies within 0.3 eV, which the other methods didn't calculate and may prefer. The Ni ion's spin changes, on which methods differ much. RPBE and rev-vdW-DF2 are less sure here.", "r²SCAN+rVV10": 2.71, "HSE06-D3(BJ)": 3.0, "rev-vdW-DF2": 1.87, "RPBE": 1.08, "ωB97M-V": 2.96}], "agreement": {"margin": 0.03, "all methods but RPBE": {"on_each_member's_sign": {"agree": 5, "disagree": 0}, "on_each_pair's_order": {"agree": 3, "disagree": 7}}, "all methods": {"on_each_member's_sign": {"agree": 5, "disagree": 0}, "on_each_pair's_order": {"agree": 3, "disagree": 7}}, "HSE06-D3(BJ) against r²SCAN+rVV10": {"on_each_member's_sign": {"agree": 5, "disagree": 0}, "on_each_pair's_order": {"agree": 6, "disagree": 4}, "mean_difference": 0.486, "mean_absolute_difference_as_percent_of_the_mean_size": 20.8, "mean_absolute_difference_in_changes_between_members_as_percent_of_their_mean_size": 115.0}, "rev-vdW-DF2 against r²SCAN+rVV10": {"on_each_member's_sign": {"agree": 5, "disagree": 0}, "on_each_pair's_order": {"agree": 7, "disagree": 3}, "mean_difference": -0.542, "mean_absolute_difference_as_percent_of_the_mean_size": 23.2, "mean_absolute_difference_in_changes_between_members_as_percent_of_their_mean_size": 74.5}, "ωB97M-V against r²SCAN+rVV10": {"on_each_member's_sign": {"agree": 4, "disagree": 0}, "on_each_pair's_order": {"agree": 6, "disagree": 0}, "mean_difference": 0.163, "mean_absolute_difference_as_percent_of_the_mean_size": 7.2, "mean_absolute_difference_in_changes_between_members_as_percent_of_their_mean_size": 56.9}, "RPBE against r²SCAN+rVV10": {"on_each_member's_sign": {"agree": 5, "disagree": 0}, "on_each_pair's_order": {"agree": 7, "disagree": 3}, "mean_difference": -1.46, "mean_absolute_difference_as_percent_of_the_mean_size": 62.4, "mean_absolute_difference_in_changes_between_members_as_percent_of_their_mean_size": 71.4}}}, {"quantity": "the energy of the whole removal from the bulk crystal, in eV", "methods_and_checks": ["A model of a step in thermal atomic layer etching. Materials and reagents are varied systematically, so this pair needn't be a known or workable etch. Each value is the energy of its equation's right side less the left, so a large positive one is a very unfavourable step. What isn't in square brackets is a gas. Each gas is the one written molecule, though some would condense or form dimers, as those of Al and Ga do strongly. Plane-wave PAW DFT, with no zero-point terms. Learned potentials proposed the structures, r²SCAN+rVV10 converged them, and any other method is a single point on those. RPBE has no dispersion term, so can put a state that dispersion binds, as it does a large adsorbed molecule, far too high. This sort missed our check against the temperatures at which chlorosilanes and TiCl₄ begin to etch fluoride powders, which tests only an order. Over 17 cases, the energy of an atom's whole removal from one flat face in r²SCAN+rVV10 put 28 of 38 like pairs (74%) in the measured order, where the mark was 75% and chance gives 50%. Those cases rest on seven slabs, and no other ligand or sort of surface was tested. With two or more ligands on the atom, one search alone can miss a far lower form. "], "members": [{"member": "CoCl₂", "note": "[Co's share of the crystal] + 2 Hacac → Co(acac)₂ + 2 HCl. In r²SCAN+rVV10 another spin of Co(acac)₂ lies within 0.3 eV, which the other methods didn't calculate and may prefer.", "r²SCAN+rVV10": 1.73, "HSE06-D3(BJ)": 1.9, "rev-vdW-DF2": 1.54, "RPBE": 0.7, "ωB97M-V": 1.83}, {"member": "FeCl₂", "note": "[Fe's share of the crystal] + 2 Hacac → Fe(acac)₂ + 2 HCl. Its own record lists a doubt.", "r²SCAN+rVV10": 1.57, "HSE06-D3(BJ)": 1.94, "rev-vdW-DF2": 1.42, "RPBE": 0.59}, {"member": "MgCl₂", "note": "[Mg's share of the crystal] + 2 Hacac → Mg(acac)₂ + 2 HCl.", "r²SCAN+rVV10": 1.54, "HSE06-D3(BJ)": 1.68, "rev-vdW-DF2": 1.35, "RPBE": 0.66, "ωB97M-V": 1.48}, {"member": "MnCl₂", "note": "[Mn's share of the crystal] + 2 Hacac → Mn(acac)₂ + 2 HCl.", "r²SCAN+rVV10": 2.14, "HSE06-D3(BJ)": 2.32, "rev-vdW-DF2": 1.85, "RPBE": 1.09, "ωB97M-V": 2.17}, {"member": "NiCl₂", "note": "[Ni's share of the crystal] + 2 Hacac → Ni(acac)₂ + 2 HCl. In r²SCAN+rVV10 another spin of Ni(acac)₂ lies within 0.3 eV, which the other methods didn't calculate and may prefer. The Ni ion's spin changes, on which methods differ much.", "r²SCAN+rVV10": 1.9, "HSE06-D3(BJ)": 2.26, "rev-vdW-DF2": 1.15, "RPBE": 0.58, "ωB97M-V": 2.11}], "agreement": {"margin": 0.03, "all methods but RPBE": {"on_each_member's_sign": {"agree": 5, "disagree": 0}, "on_each_pair's_order": {"agree": 5, "disagree": 4, "too_close_to_tell": 1}}, "all methods": {"on_each_member's_sign": {"agree": 5, "disagree": 0}, "on_each_pair's_order": {"agree": 5, "disagree": 5}}, "HSE06-D3(BJ) against r²SCAN+rVV10": {"on_each_member's_sign": {"agree": 5, "disagree": 0}, "on_each_pair's_order": {"agree": 8, "disagree": 1, "too_close_to_tell": 1}, "mean_difference": 0.244, "mean_absolute_difference_as_percent_of_the_mean_size": 13.7, "mean_absolute_difference_in_changes_between_members_as_percent_of_their_mean_size": 42.5}, "rev-vdW-DF2 against r²SCAN+rVV10": {"on_each_member's_sign": {"agree": 5, "disagree": 0}, "on_each_pair's_order": {"agree": 6, "disagree": 3, "too_close_to_tell": 1}, "mean_difference": -0.314, "mean_absolute_difference_as_percent_of_the_mean_size": 17.7, "mean_absolute_difference_in_changes_between_members_as_percent_of_their_mean_size": 85.0}, "ωB97M-V against r²SCAN+rVV10": {"on_each_member's_sign": {"agree": 4, "disagree": 0}, "on_each_pair's_order": {"agree": 6, "disagree": 0}, "mean_difference": 0.07, "mean_absolute_difference_as_percent_of_the_mean_size": 5.5, "mean_absolute_difference_in_changes_between_members_as_percent_of_their_mean_size": 44.7}, "RPBE against r²SCAN+rVV10": {"on_each_member's_sign": {"agree": 5, "disagree": 0}, "on_each_pair's_order": {"agree": 6, "disagree": 2, "too_close_to_tell": 2}, "mean_difference": -1.05, "mean_absolute_difference_as_percent_of_the_mean_size": 59.2, "mean_absolute_difference_in_changes_between_members_as_percent_of_their_mean_size": 62.1}}}]}